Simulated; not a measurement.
{"formula": "Ti6Ir2In", "space_group": "C2/m", "property": "relaxed structure and formation energy", "method": {"name": "r²SCAN", "program": "our DFT code", "known_error": "On alloys and other crystals with few anions or none in our tests, it missed measured formation enthalpies by 0.05 eV per atom and volumes by 1.5% on average. Its competing phases and elements may have used any of our builds. Put on one zero, their energies agreed within 0.13 meV per atom in nine of ten, but about one magnetic run in fifty ended in another state."}, "notes": ["A learned potential took the relaxation's first steps, and DFT finished it. No distortion of lower symmetry was looked for, except any that an order of spins or orbitals brings, so the crystal may be unstable against one.", "The values with spin–orbit coupling rest on a further run, with no atom moved. All the others leave it out.", "The hull is built from a list of measured and predicted phases of these elements, in the same method. Most of those were relaxed by a learned potential and then loosely by DFT, which in a few left the potential's cell as it was.", "In our tests the cohesive energies of 22 transition metals missed by 0.4 eV per atom on average, and a compound carries its elements' errors in proportion.", "The states at the Fermi level are averaged over about 0.1 eV.", "A label such as Ti1 counts that element's sites, in the structure's order.", "The formation energy is relative to ω-Ti (lower in r²SCAN than its usual form), fcc Ir and tetragonal In.", "Our list of phases has no other structure of this formula, so none was compared."], "values": {"formation_energy_eV_per_atom": -0.52, "energy_above_hull_meV_per_atom": 76, "cohesive_energy_eV_per_atom": 5.49, "band_gap_eV": 0.0, "states_at_fermi_level_per_eV_per_atom": 0.69, "unenhanced_sommerfeld_coefficient_mJ_per_K2_per_mol_of_atoms": 1.63, "density_g_per_cm3": 8.91, "volume_Å3_per_atom": 16.28, "magnetic_order": "none", "formation_energy_with_spin_orbit_eV_per_atom": -0.519, "band_gap_with_spin_orbit_eV": 0.0, "states_at_fermi_level_with_spin_orbit_per_eV_per_atom": 0.7, "dimensions_of_bonding": 3, "is_polar": false, "nearest_neighbours_Å": {"Ti–Ir": 2.62, "Ti–In": 2.83}, "neighbours": {"Ti1": "3 Ir (2 at 2.69 and 1 at 3.30 Å), 10 Ti at 2.81 to 3.10 Å and 1 In at 3.22 Å", "Ti2": "3 Ir (2 at 2.69 and 1 at 3.27 Å), 8 Ti at 2.69 to 3.21 Å and 2 In at 2.83 Å", "Ti3": "4 Ir (2 at 2.62 and 2 at 2.80 Å), 2 In at 2.84 Å and 7 Ti at 2.85 to 3.21 Å", "Ir": "10 Ti (8 at 2.62 to 2.80 and 2 at 3.27 to 3.30 Å) and 3 Ir (2 at 3.10 and 1 at 3.17 Å)", "In": "10 Ti (4 at 2.83, 4 at 2.84 and 2 at 3.22 Å) and 2 In at 3.10 Å"}, "shortest_distances_of_other_pairs_Å": {"Ir–In": 3.35}, "lowest_mixture_of_other_formulas": [{"formula": "Ti2Ir", "space_group": "I4/mmm", "share_of_atoms": 0.667, "formation_energy_eV_per_atom": -0.781, "structure_is_by_analogy": true}, {"formula": "Ti2In", "space_group": "I4/mmm", "share_of_atoms": 0.333, "formation_energy_eV_per_atom": -0.227, "structure_is_from": "OQMD"}], "energy_above_that_mixture_meV_per_atom": 76}, "structure": {"cell": {"a": 13.839, "b": 3.102, "c": 7.269, "beta": 110.1}, "sites": [["Ti", "4i", 0.2266, 0, 0.3288], ["Ti", "4i", 0.3326, 0, 0.02], ["Ti", "4i", 0.4424, 0, 0.6508], ["Ir", "4i", 0.1122, 0, 0.6587], ["In", "2a", 0, 0, 0]], "relaxed_in": "r²SCAN", "before_relaxation": {"source": "a calculated one from the Alexandria database", "space_group": "C2/m", "cell": {"a": 13.892, "b": 3.112, "c": 7.316, "beta": 110.48}, "sites": [["Ti", "4i", 0.2254, 0, 0.3289], ["Ti", "4i", 0.3323, 0, 0.0192], ["Ti", "4i", 0.4434, 0, 0.6503], ["Ir", "4i", 0.1137, 0, 0.6586], ["In", "2a", 0, 0, 0]]}}, "repeats": [{"of": "relaxation and ground state", "report": ["VASP relaxed Ti₆Ir₂In again in r²SCAN, from our DFT code's structure but with its own starting spins, with VASP's own PAW files and energies of the elements. Our DFT code's values are in brackets.", "It has space group C2/m, with a = 13.852 Å (13.839 Å), b = 3.100 Å (3.102 Å), c = 7.270 Å (7.269 Å), β = 110.07° (110.10°), and no atom shifted by more than 0.003 Å within the cell.", "Formation energy: −0.522 eV per atom (−0.520).", "Volume: 16.29 Å³ per atom (16.28).", "Gap: 0.00 eV (0.00)."], "run_times": {"this_calculation": ["The learned potential PET-OMat, finite-difference Hessian to precondition DFT's relaxation (9 atoms): 10 s on 4 vCPUs (AMD EPYC)."]}}], "notes_on_the_results": {"notes": ["No lower state came from starting with parallel or opposed spins."]}, "run_times": {"relaxation_and_ground_state": ["The learned potential PET-MAD, first guess at the structure, which DFT may not use (9 atoms): 13 s on 4 vCPUs (AMD EPYC).", "Our DFT code, r²SCAN single point, 2 runs (9 atoms): 23 s (240 k-points, light settings) and 44 s (80 k-points, spin-polarised) on 4 vCPUs (Intel Xeon).", "Our DFT code, r²SCAN single point, 9 runs: from 13 s (9 atoms, 240 k-points, spin-polarised, light settings) to 41 s (18 atoms, 120 k-points, spin-polarised, light settings) on 16 vCPUs, summing to 3.1 min.", "Our DFT code, r²SCAN relaxation (9 atoms, 240 k-points, 7 steps): 22 s on 16 vCPUs (Intel Xeon).", "Our DFT code, r²SCAN single point with band energies (9 atoms, 405 k-points, bands at 386 k-points): 20 s on 16 vCPUs (Intel Xeon).", "Our DFT code, r²SCAN single point with density of states (9 atoms, 144 k-points, 1,152-point k-mesh for the density of states): 11 s on 16 vCPUs (Intel Xeon).", "Our DFT code, r²SCAN+SOC single point with density of states (9 atoms, 144 k-points, 1,152-point k-mesh for the density of states): 27 s on 16 vCPUs (AMD EPYC).", "Together these used 77 vCPU-minutes."]}}